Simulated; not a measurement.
{"formula": "CdGa4Sb4Se", "space_group": "R3m", "property": "point defect", "of": {"defect": "Mg on Ga's site", "site": ["Ga", "3a", 0, 0, 0.3986]}, "method": {"name": "HSE06 supercell at one k-point, with the atoms held where r²SCAN+rVV10 left them after a search in PBEsol, and corrected for its size", "program": "VASP 6.6.1, with our DFT code for the band gap and the permittivities, and pydefect 0.10.1 for the correction"}, "notes": ["Only the nearest neighbours are listed, so longer bonds may be left out.", "A shallow level's depth isn't the hybrid's own, since the model takes its mass and permittivity from the study in r²SCAN.", "The remaining notes are on the crystal's structure and ground state.", "The ground state's two gaps alone don't show whether spin–orbit coupling has inverted the bands.", "With spin–orbit coupling a gap in r²SCAN+rVV10 is usually too narrow, unless the bands are inverted, so it needn't be nearer the real one than the gap without."], "caution": "Some of these results are doubtful; see the notes after them.", "values": {"host_band_gap_eV": 0.8, "stable_charges": [0, -1], "transition_levels": [{"charges": "0/-1", "above_valence_band_eV": 0.03, "below_conduction_band_eV": 0.77, "kind": "shallow acceptor"}]}, "structure": {"cell": {"a": 4.312, "c": 53.007}, "sites": [["Cd", "3a", 0, 0, 0], ["Ga", "3a", 0, 0, 0.1981], ["Ga", "3a", 0, 0, 0.3986], ["Ga", "3a", 0, 0, 0.5979], ["Ga", "3a", 0, 0, 0.7982], ["Sb", "3a", 0, 0, 0.1481], ["Sb", "3a", 0, 0, 0.5479], ["Sb", "3a", 0, 0, 0.7481], ["Sb", "3a", 0, 0, 0.9478], ["Se", "3a", 0, 0, 0.3526]], "relaxed_in": "r²SCAN+rVV10", "starting_structure": "a calculated one, made by putting other elements into a structure from the Materials Project or the Crystallography Open Database and relaxing it with the learned potential PET-OMat"}, "ground_state": {"method": "r²SCAN+rVV10", "program": "our DFT code", "energy_above_hull_meV_per_atom": 7, "magnetic_order": "none"}, "notes_on_the_results": {"notes": ["Charges from +1 to −1 were calculated, in a supercell of 70 atoms whose images lie 11.4 Å apart. There, at one mean-value k-point, away from Γ, VASP relaxed ten defect structures with PBEsol, and then, with r²SCAN+rVV10, the best at each charge that the defect held. A relaxation stops, often at its first step in the second functional, once it is predicted to gain under 4 meV more in the first or 8 meV in the second, and that gain is counted. One that runs out of steps may have up to 50 meV left. The size correction (after Kumagai and Oba) uses a static permittivity of 13.3, from our DFT code's perturbation theory with r²SCAN. That functional gives this crystal a direct gap of only 0.47 eV, so the permittivity is a rough one, from a coarse k-mesh that avoids the points of high symmetry. Of three sites it is on the one that is lowest at a charge of −1, by 0.35 and 0.58 eV in PBEsol. Its other charges were started only there, and on another site its levels may differ. Of the four sites that Ga has, only three were calculated.", "VASP then ran HSE06 on two of the defect's structures and on the perfect cell, with the atoms held. Those are the states that were stable in r²SCAN or might become so, and the hybrid hasn't tested any other charge. The valence-band top is the perfect cell's highest level, moved by r²SCAN's step from its k-point to the true top, and the gap of 0.8 eV is HSE06's by our DFT code. These values leave out spin–orbit coupling, which narrows the ground state's gap by 0.21 eV.", "As the Fermi level rises through the gap, the defect's charge goes from 0 to −1. (0/−1) is shallow: no deeper state of its hole was found, and a hydrogen-like model with a calculated band mass of 0.35 free-electron masses binds it by roughly 0.026 eV. No positive state was found to be stable in the gap.", "Counting from the valence-band top, the study from r²SCAN+rVV10's energies, in the same gap, has (0/−1) shallow, about 0.026 eV from the valence-band top by a hydrogen-like model.", "At a charge of −1, it has 1 Se at 2.48 Å and 3 Sb at 2.73 Å, where Ga had 1 Se at 2.44 Å and 3 Sb at 2.63 Å.", "In HSE06 some of the charge is in a band at a charge of 0, so that state is left out.", "These further numbers aren't settled. A state at a charge of 0 isn't counted, since some of the charge is in a band. If it is counted, then by HSE06's own states, at 0 and −1, (0/−1) lies 0.09 eV inside the valence band. The energy of so spread a hole depends on the cell. At its one k-point, the perfect crystal's highest filled level lies 0.28 eV below the valence-band top, and the hole gains up to 0.07 eV by exchange with itself.", "The remaining notes are on the crystal's structure and ground state.", "In r²SCAN+rVV10, a gap as narrow as this crystal's is often half the real one, or less."], "on_the_method": {"known_error": "Only two deep acceptors' levels were checked, which were 0.06 and 0.13 eV deeper than measured."}}, "run_times": {"this_property": ["Our DFT code, r²SCAN single point, 2 runs (10 atoms): 5 s (49 k-points) and 10 s (169 k-points) on 4 vCPUs (AMD EPYC 9R45).", "Our DFT code, r²SCAN single point with band energies, 2 runs (10 atoms, 100 k-points): 11 s (bands at 20 k-points) and 19 s (bands at 55 k-points) on 4 vCPUs.", "Our DFT code, HSE06 single point with band energies (10 atoms, 64 k-points, bands at 3 k-points): 2.7 min on 16 vCPUs (AMD EPYC).", "Our DFT code, r²SCAN single point with band energies (10 atoms, 100 k-points, bands at 4 k-points): 11 s on 4 vCPUs (AMD EPYC).", "Our DFT code, r²SCAN DFPT permittivity and Born charges with their ground state (10 atoms, 25 k-points): 5.5 min on 4 vCPUs (AMD EPYC).", "Our DFT code, r²SCAN DFPT Γ-point phonons with their ground state (10 atoms, 25 k-points): 6.0 min on 16 vCPUs (AMD EPYC).", "pydefect, finite-size charge corrections, 10 runs: 2 to 4 s each on 4 vCPUs, summing to 30 s.", "Its runs, timed or not, include those on the perfect crystal, and the semilocal search for the defect's structures."]}}